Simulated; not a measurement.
{"formula": "FeCoPt", "space_group": "I4mm", "property": "relaxed structure and formation energy", "method": {"name": "r²SCAN", "program": "dft", "known_error": "On magnetic metals in our tests, it missed measured formation enthalpies by 0.08 eV per atom and volumes by 2% on average. Its competing phases and elements may have used any of our builds. Put on one zero, their energies agreed within 0.13 meV per atom in nine of ten, but about one magnetic run in fifty ended in another state."}, "notes": ["A learned potential took the relaxation's first steps, and DFT finished it. No distortion of lower symmetry was looked for, except any that an order of spins or orbitals brings, so the crystal may be unstable against one.", "The values with spin–orbit coupling rest on a further run, with no atom moved and the spins started along c. All the others leave it out.", "The hull is built from a list of measured and predicted phases of these elements, in the same method. Most of those were relaxed by a learned potential and then loosely by DFT, which in a few left the potential's cell as it was.", "In our tests the cohesive energies of 22 transition metals missed by 0.4 eV per atom on average, and a compound carries its elements' errors in proportion.", "The states at the Fermi level are averaged over about 0.1 eV.", "The formation energy is relative to ferromagnetic bcc Fe, ferromagnetic fcc Co (lower in r²SCAN than its usual form) and fcc Pt.", "Our list of phases has no other structure of this formula, so none was compared.", "r²SCAN puts the magnetic metals Cr, Fe and Co too low in energy beside many of their compounds, so one that has been made can seem unstable, most of all where that element is among its competing phases. In our tests, the formation energies of CoSb, Co₂P, Zr₂Co, HfCo₂, FeGe, FeSi and Cr₃Si lay about 0.1 to 0.2 eV per atom above measured ones, but those of Pt's alloys with Cr or Fe (CrPt₃, FePt, FePt₃ and Fe₃Pt) lay about as far below.", "r²SCAN can give a metal moments that are too large, or that the real one lacks, and can choose the wrong order."], "values": {"formation_energy_eV_per_atom": -0.205, "energy_above_hull_meV_per_atom": 64, "cohesive_energy_eV_per_atom": 5.23, "band_gap_eV": 0.0, "states_at_fermi_level_per_eV_per_atom": 0.54, "unenhanced_sommerfeld_coefficient_mJ_per_K2_per_mol_of_atoms": 1.27, "density_g_per_cm3": 13.27, "volume_Å3_per_atom": 12.93, "magnetic_order": "ferromagnetic", "kind_of_order_is_decided_in_this_method": true, "net_moment_μB_per_formula_unit": 5.44, "formation_energy_with_spin_orbit_eV_per_atom": -0.195, "band_gap_with_spin_orbit_eV": 0.0, "states_at_fermi_level_with_spin_orbit_per_eV_per_atom": 0.53, "dimensions_of_bonding": 3, "is_polar": true, "nearest_neighbours_Å": {"Fe–Co": 2.41, "Fe–Pt": 2.63}, "neighbours": {"Fe": "4 Co at 2.41 Å, 5 Pt (4 at 2.63 and 1 at 2.96 Å) and 4 Fe at 2.90 Å", "Co": "4 Fe at 2.41 Å, 5 Pt (4 at 2.66 and 1 at 2.91 Å) and 4 Co at 2.90 Å", "Pt": "5 Fe (4 at 2.63 and 1 at 2.96 Å), 5 Co (4 at 2.66 and 1 at 2.91 Å) and 4 Pt at 2.90 Å"}, "lowest_mixture_of_other_formulas": [{"formula": "FeCoPt2", "space_group": "P4/mmm", "share_of_atoms": 0.667, "formation_energy_eV_per_atom": -0.293, "structure_is_from": "OQMD"}, {"formula": "FeCo", "space_group": "Pm-3m", "share_of_atoms": 0.333, "formation_energy_eV_per_atom": -0.219, "structure_is_from": "the Materials Project"}], "energy_above_that_mixture_meV_per_atom": 64}, "structure": {"cell": {"a": 2.902, "c": 9.213}, "sites": [["Fe", "2a", 0, 0, 0], ["Co", "2a", 0, 0, 0.3627], ["Pt", "2a", 0, 0, 0.6786]], "relaxed_in": "r²SCAN", "before_relaxation": {"source": "a calculated one from the Alexandria database", "space_group": "I4mm", "cell": {"a": 2.749, "c": 10.347}, "sites": [["Fe", "2a", 0, 0, 0], ["Co", "2a", 0, 0, 0.3567], ["Pt", "2a", 0, 0, 0.6792]]}}, "run_times": {"relaxation_and_ground_state": ["The learned potential PET-OMat, first guess at the structure, which DFT may not use (3 atoms): 8 s on 4 vCPUs (AMD EPYC).", "r²SCAN single point, 19 runs: from 4 s (3 atoms, 800 k-points, light settings) to 23 s (12 atoms, 200 k-points, spin-polarised, light settings) on 4 vCPUs (AMD EPYC), summing to 3.5 min.", "r²SCAN single point (12 atoms, 288 k-points, spin-polarised, light settings): 11 s on 16 vCPUs (AMD EPYC).", "r²SCAN relaxation, 2 runs (3 atoms, spin-polarised): 15 s (972 k-points, 5 steps) and 16 s (1,125 k-points, 7 steps) on 4 vCPUs (AMD EPYC).", "r²SCAN relaxation, 3 runs (spin-polarised): from 8 s (6 atoms, 486 k-points, 5 steps) to 22 s (3 atoms, 6,561 k-points, 5 steps) on 16 vCPUs (AMD EPYC), summing to 50 s.", "r²SCAN single point with band energies (3 atoms, 6,561 k-points, bands at 544 k-points, spin-polarised): 16 s on 16 vCPUs (AMD EPYC).", "r²SCAN single point with density of states (3 atoms, 4,000 k-points, spin-polarised): 35 s on 4 vCPUs (AMD EPYC).", "r²SCAN+SOC single point with density of states (3 atoms, 4,000 k-points): 27 s on 16 vCPUs (AMD EPYC).", "Together these used 47 vCPU-minutes."]}}